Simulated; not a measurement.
{"formula": "KSe3", "space_group": "C2", "property": "band gap under pressure", "method": {"name": "r²SCAN+rVV10, from cells of slightly less and more volume with the shape and atoms relaxed, at 0 K", "program": "dft", "known_error": "In our tests of r²SCAN on nine mostly stiff crystals without moments, the gap's dE/d ln V was on average 1.0 eV from the measured one and its dE/dP 7 meV per GPa, though a soft crystal's error per GPa can be many times that."}, "caution": "The crystal's structure or ground state is in some doubt; see the notes after the results.", "structure": {"cell": {"a": 11.207, "b": 5.376, "c": 8.107, "beta": 95.52}, "sites": [["K", "4c", 0.0728, 0, 0.2547], ["Se", "4c", 0.1349, 0.5089, 0.7045], ["Se", "4c", 0.1113, 0.4958, -0.0078], ["Se", "4c", 0.1966, 0.91, 0.6355]], "relaxed_in": "r²SCAN+rVV10", "starting_structure": "a calculated one from the Materials Project"}, "values": {"gap_slope_with_pressure_meV_per_GPa": -300, "gap_slope_with_log_volume_eV": 3.67, "least_direct_gap_slope_with_log_volume_eV": 4.01, "hydrostatic_bulk_modulus_GPa": 12.3}, "ground_state": {"method": "r²SCAN+rVV10", "program": "dft", "energy_above_hull_meV_per_atom": 67, "band_gap_eV": 0.65, "magnetic_order": "none"}, "notes_on_the_results": {"notes": ["With 2% less and more volume (steps of 0.02 in ln V), and the shape and atoms relaxed, the pressure changes by +0.26 and −0.23 GPa, which is a bulk modulus of 12.3 GPa. Each 1% of volume changes a by 0.54%, b by 0.29% and c by 0.12%, and the angles too.", "The r²SCAN+rVV10 gap changes by −74 meV when squeezed and by +73 meV when stretched, so dE/d ln V is 3.67 eV and dE/dP is −299.9 meV per GPa.", "The least direct gap changes by −81 meV when squeezed and by +79 meV when stretched, so its dE/d ln V is 4.01 eV and its dE/dP is −327.4 meV per GPa.", "The remaining notes are on the crystal's structure and ground state.", "The crystal's relaxation moved far from the starting structure.", "Another structure of this formula, one built by analogy with a form of KS₃, in space group P2_1/c, lies 55 meV per atom below the crystal.", "At its size, the gap in r²SCAN+rVV10 is typically 20 to 40% too narrow, by our tests, and can be under half the real one."]}, "run_times": {"this_property": ["r²SCAN+rVV10 relaxation in a fixed cell, 9 runs (8 atoms, 180 k-points): from 13 s (2 steps) to 48 s (7 steps) on 16 vCPUs (AMD EPYC), summing to 4.3 min.", "r²SCAN+rVV10 single point with band energies, 3 runs (8 atoms, 96 k-points): from 10 s (bands at 54 k-points) to 11 s (bands at 47 k-points) on 16 vCPUs (AMD EPYC), summing to 31 s.", "Together these used 78 vCPU-minutes."]}}